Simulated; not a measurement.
{"material": "amorphous SiO₂/largely crystalline HfO₂ with an oxide layer of 50% Ag and 50% Dy", "family": "dipole layers between amorphous silica and largely crystalline hafnia", "design": {"dopant": "Ag", "codopant": "Dy", "share": 50}, "added_cations_1e14_per_cm2": {"Ag": 3.63, "Dy": 3.63}, "method": "Learned potentials made this structure. NEP89 quenched the two films, and PET-MAD relaxed them, and then, with every mass set to 25 u, melted the middle of the stack at 5000 K, held it at 3200 K for 4.5 ps, cooled it to 1400 K in 9 ps and then to 100 K, and relaxed it. r²SCAN in our DFT code at 500 eV (PAW, Γ point, dipole correction) then relaxed it for up to 12 steps, towards 0.12 eV/Å. Atoms tagged 0 stayed where the potentials put them, and those tagged 2 moved as one body. The undoped stacks' and crystalline oxides' values were calculated beforehand in our DFT code, with the same PAW files. A threshold shift is the vacuum step of a blank, which is the same stack with a layer of HfO₂, less this stack's. The learned potential is poor for open 4f shells, so it melted Y in place of Dy, and only the DFT relaxation tells the two apart. There Dy is trivalent, with its 4f electrons held in the core, so their levels are left out of the gap.", "check_against_measurements": "This method missed its check: for six elements, differences between mean shifts were 0.32 V off, where 0.25 was allowed and predicting no change gives 0.44. That supports a large change's direction, and not its size. The other quantities are unchecked. No measured shift was compared for Ag. Measured with Dy alone, in other stacks: about −0.25 V from a 1 nm cap, of which an unknown share reached the interface (Van Elshocht et al., Journal of Vacuum Science and Technology B 27, 209, 2009).", "limits": "There is no silicon channel, gate metal or fixed charge, and the layer was put at the interface by hand. The potentials have no explicit long-range electrostatics. PET-MAD's energies favour large dipoles more than r²SCAN's do, so it probably exaggerates differences between layers. The slab's free faces can set its gap. The melt's height is fixed by an assumed volume for each oxide, which the added thickness mostly repeats.", "note": "This is one small glass. Its step scatters from glass to glass by 0.6 to 1.2 V, depending on the layer, so only the mean of many is a prediction. A state's shares are as our DFT code divides it among the atoms, and another division would give other shares.", "caution": "Some of these results are doubtful; see the notes after them.", "zero_of_the_shifts": "The blank only adds HfO₂ to HfO₂, which should shift nothing, yet its vacuum step lies 0.26 ± 0.05 V from that of the stack with no layer, for an unknown cause. So the zero of these shifts is unsure by about that much, and those from the blank were mostly more negative than the measured ones.", "threshold_shift_of_all_cells_V": {"mean": -0.834, "standard_error": 0.084, "cells": 120, "mean_from_the_stack_with_no_layer": -0.566}, "r2SCAN": {"vacuum_step_hafnia_less_silica_eV": -2.015, "slab_gap_eV": 2.196, "highest_filled_state_shares": {"Si": 0.03, "O": 0.83, "Hf": 0.0, "Dy": 0.0, "Ag": 0.13}, "lowest_empty_state_shares": {"Si": 0.08, "O": 0.47, "Hf": 0.01, "Dy": 0.01, "Ag": 0.42}, "threshold_shift_V": -0.127, "largest_force_left_eV_per_angstrom": 1.797, "dopants": {"Ag": {"effective_coordination_number": 2.02, "oxygen_bond_angstrom": 2.155, "share_of_its_oxygens_on_Si": 0.67, "share_of_its_oxygens_on_Hf": 0.33}, "Dy": {"effective_coordination_number": 4.85, "oxygen_bond_angstrom": 2.224, "share_of_its_oxygens_on_Si": 0.61, "share_of_its_oxygens_on_Hf": 0.5}}, "Si_O_Si_bridges": 41, "oxygens_on_one_Si": 14, "O_O_bonds": 0}, "structure_from_the_learned_potentials": {"cell_angstrom": [10.5, 10.5, 29.0], "elements": "Si Si O O O Si O Si Si O O Si O O Si O O O O O O Si O O Si Si Si Si O O O Si O O O O Si O Si O O O O O Si O O O Si O O Si O Si O O Si O O O Si O Si O O O O O Si O Si O Hf O Hf O O O O O O O O O Hf Hf Hf Hf O O O O O O O Hf Hf Hf O O O O O Hf Hf O O O O Hf O Hf O O O Hf O Hf Hf O Hf O O Hf O O O O Hf Hf Hf O Hf O O O O O Hf O Hf O O O Dy O Ag Ag Ag Dy O O Dy O O Ag O O Dy O", "tags": "1101001110111000010010110100001001100010000000110111110001011111001110111111111111212121212221121122212222212222121221221212122121211121211112221111111111111111", "positions_angstrom": [[7.74, 8.417, 16.13], [5.685, 7.527, 9.598], [6.332, 1.3, 5.281], [2.281, 1.562, 14.218], [5.314, 8.679, 8.488], [4.929, 1.329, 6.134], [5.703, 0.593, 12.093], [7.707, 3.567, 10.611], [2.485, 8.976, 12.325], [9.841, 3.925, 7.008], [6.117, 2.944, 10.858], [1.117, 7.049, 10.618], [7.856, 4.894, 11.481], [1.359, 10.039, 5.527], [8.41, 9.022, 7.475], [3.289, 8.158, 5.708], [5.456, 6.79, 6.504], [8.661, 2.353, 11.117], [3.045, 9.826, 7.72], [9.927, 9.384, 7.046], [4.511, 6.477, 10.08], [8.284, 3.799, 7.469], [3.556, 2.271, 11.948], [8.989, 1.268, 13.52], [10.483, 0.13, 6.172], [1.044, 6.733, 13.556], [7.74, 1.018, 6.055], [6.879, 6.454, 7.198], [4.402, 2.863, 6.214], [0.426, 1.409, 7.042], [2.059, 10.492, 12.047], [3.821, 6.833, 6.487], [3.861, 0.31, 5.444], [5.655, 2.918, 13.473], [0.626, 2.035, 12.135], [8.003, 7.577, 6.87], [0.567, 2.962, 7.434], [3.082, 6.84, 7.965], [2.082, 1.486, 12.63], [7.867, 2.301, 7.042], [8.279, 9.181, 9.067], [9.19, 0.723, 5.301], [6.716, 6.516, 8.818], [3.444, 5.372, 5.86], [4.472, 10.071, 8.494], [1.948, 3.514, 6.86], [2.314, 8.069, 11.008], [4.293, 10.371, 10.09], [2.856, 9.693, 6.09], [0.484, 6.409, 12.01], [7.867, 7.406, 14.895], [3.367, 5.81, 9.141], [8.51, 8.127, 11.598], [9.576, 1.346, 11.993], [8.104, 3.951, 9.061], [0.556, 2.949, 9.052], [3.469, 4.04, 6.81], [1.516, 8.326, 13.465], [7.447, 10.14, 6.837], [10.217, 6.313, 14.372], [5.322, 2.189, 12.056], [4.09, 9.093, 12.569], [6.07, 3.985, 14.701], [4.888, 5.032, 14.97], [3.98, 4.497, 8.315], [5.157, 0.792, 7.668], [1.918, 5.787, 9.919], [9.658, 10.423, 11.121], [5.054, 9.748, 11.415], [7.414, 4.981, 6.774], [9.214, 8.971, 10.445], [10.482, 7.976, 9.924], [7.792, 6.323, 19.426], [0.766, 10.26, 17.93], [7.67, 0.9, 19.686], [2.416, 5.238, 19.6], [0.649, 7.672, 18.086], [7.719, 4.792, 17.864], [8.211, 7.392, 17.497], [2.427, 10.476, 19.839], [6.091, 7.66, 19.893], [9.396, 2.474, 20.066], [2.466, 9.47, 23.711], [4.372, 4.914, 17.911], [2.464, 2.786, 22.185], [2.601, 3.712, 18.276], [5.963, 8.035, 22.191], [9.591, 9.101, 18.266], [4.214, 6.632, 21.705], [5.799, 10.479, 19.907], [9.466, 9.466, 23.716], [7.714, 9.154, 21.898], [2.463, 1.41, 23.658], [9.387, 7.707, 20.0], [6.234, 8.895, 16.413], [4.216, 0.121, 23.283], [2.411, 8.96, 18.191], [9.37, 3.431, 18.281], [2.464, 6.661, 23.66], [0.714, 9.154, 21.895], [0.717, 6.633, 21.704], [2.358, 5.979, 14.06], [0.714, 3.904, 21.892], [5.964, 2.787, 22.185], [7.715, 0.12, 23.284], [2.462, 4.219, 23.712], [7.713, 6.634, 21.705], [2.506, 2.529, 20.067], [4.213, 1.383, 21.701], [7.715, 5.37, 23.284], [0.717, 1.382, 21.7], [9.465, 2.786, 22.185], [9.706, 5.211, 19.286], [5.966, 4.215, 23.714], [9.58, 10.483, 19.803], [4.214, 5.37, 23.286], [7.716, 1.382, 21.701], [5.71, 9.051, 18.357], [0.715, 5.37, 23.283], [9.465, 6.657, 23.658], [0.786, 1.113, 19.595], [4.215, 3.904, 21.897], [2.469, 7.768, 20.018], [9.465, 8.036, 22.189], [8.839, 9.638, 16.274], [4.218, 9.156, 21.894], [9.464, 1.406, 23.654], [1.871, 4.864, 16.798], [2.466, 8.037, 22.188], [4.127, 1.093, 19.594], [0.715, 0.121, 23.281], [6.093, 5.159, 19.701], [4.326, 6.244, 19.588], [0.775, 2.638, 18.18], [5.964, 9.464, 23.719], [7.639, 9.713, 18.554], [9.465, 4.217, 23.712], [4.216, 7.532, 18.086], [5.98, 3.583, 18.182], [4.184, 2.418, 18.026], [0.768, 6.49, 19.654], [5.966, 1.404, 23.652], [7.715, 3.904, 21.895], [5.962, 6.656, 23.66], [8.774, 5.561, 15.9], [4.102, 10.189, 18.015], [2.326, 2.758, 10.05], [1.672, 3.257, 15.368], [3.251, 4.267, 13.12], [8.447, 6.42, 12.781], [7.492, 4.728, 14.364], [9.461, 3.375, 16.22], [8.31, 1.666, 15.526], [6.017, 2.503, 19.935], [2.598, 8.365, 16.289], [2.432, 10.219, 15.305], [7.812, 2.052, 17.991], [6.398, 3.023, 16.009], [3.414, 6.292, 16.061], [5.96, 8.482, 10.912]]}, "structure_after_r2SCAN": {"cell_angstrom": [10.5, 10.5, 29.0], "elements": "Si Si O O O Si O Si Si O O Si O O Si O O O O O O Si O O Si Si Si Si O O O Si O O O O Si O Si O O O O O Si O O O Si O O Si O Si O O Si O O O Si O Si O O O O O Si O Si O Hf O Hf O O O O O O O O O Hf Hf Hf Hf O O O O O O O Hf Hf Hf O O O O O Hf Hf O O O O Hf O Hf O O O Hf O Hf Hf O Hf O O Hf O O O O Hf Hf Hf O Hf O O O O O Hf O Hf O O O Dy O Ag Ag Ag Dy O O Dy O O Ag O O Dy O", "tags": "1101001110111000010010110100001001100010000000110111110001011111001110111111111111212121212221121122212222212222121221221212122121211121211112221111111111111111", "positions_angstrom": [[8.061, 7.964, 15.847], [5.687, 7.513, 9.58], [6.332, 1.3, 5.281], [2.438, 1.406, 14.027], [5.314, 8.679, 8.488], [4.929, 1.329, 6.134], [5.84, 0.494, 12.026], [7.762, 3.498, 10.583], [2.546, 8.93, 12.186], [9.841, 3.925, 7.008], [6.195, 2.85, 10.755], [1.158, 7.013, 10.493], [7.884, 4.777, 11.533], [1.359, 10.039, 5.527], [8.41, 9.022, 7.475], [3.289, 8.158, 5.708], [5.456, 6.79, 6.504], [8.761, 2.294, 11.008], [3.045, 9.826, 7.72], [9.927, 9.384, 7.046], [4.52, 6.461, 10.076], [8.284, 3.799, 7.469], [3.682, 2.159, 11.795], [9.228, 1.105, 13.297], [10.483, 0.13, 6.172], [1.266, 6.662, 13.424], [7.74, 1.018, 6.055], [6.879, 6.454, 7.198], [4.402, 2.863, 6.214], [0.426, 1.409, 7.042], [2.103, 10.425, 11.854], [3.821, 6.833, 6.487], [3.861, 0.31, 5.444], [5.759, 2.746, 13.353], [0.784, 2.034, 11.961], [8.003, 7.577, 6.87], [0.567, 2.962, 7.434], [3.082, 6.84, 7.965], [2.205, 1.406, 12.45], [7.867, 2.301, 7.042], [8.279, 9.181, 9.067], [9.19, 0.723, 5.301], [6.716, 6.516, 8.818], [3.444, 5.372, 5.86], [4.472, 10.071, 8.494], [1.948, 3.514, 6.86], [2.356, 8.034, 10.867], [4.332, 10.354, 10.088], [2.856, 9.693, 6.09], [0.571, 6.385, 11.91], [7.992, 6.875, 14.66], [3.387, 5.8, 9.125], [8.65, 8.156, 11.575], [9.762, 1.292, 11.784], [8.104, 3.951, 9.061], [0.556, 2.949, 9.052], [3.469, 4.04, 6.81], [1.614, 8.272, 13.344], [7.447, 10.14, 6.837], [10.519, 6.159, 14.281], [5.414, 2.067, 11.93], [4.133, 9.047, 12.491], [6.26, 3.762, 14.553], [5.338, 5.041, 14.648], [3.98, 4.497, 8.315], [5.157, 0.792, 7.668], [1.934, 5.715, 9.862], [9.863, 10.401, 10.894], [5.133, 9.688, 11.371], [7.414, 4.981, 6.774], [9.304, 8.95, 10.356], [10.504, 7.897, 9.794], [8.159, 5.91, 19.145], [1.175, 9.871, 17.618], [8.104, 0.538, 19.307], [2.816, 4.83, 19.344], [1.081, 7.269, 17.758], [8.103, 4.372, 17.624], [8.387, 6.934, 17.262], [2.84, 10.073, 19.525], [6.491, 7.277, 19.584], [9.809, 2.06, 19.741], [2.89, 9.03, 23.38], [4.738, 4.561, 17.623], [2.888, 2.346, 21.854], [2.985, 3.344, 17.985], [6.387, 7.595, 21.86], [10.014, 8.686, 17.931], [4.638, 6.191, 21.374], [6.244, 10.087, 19.57], [9.889, 9.026, 23.384], [8.137, 8.713, 21.567], [2.887, 0.97, 23.327], [9.803, 7.295, 19.667], [6.633, 8.618, 16.083], [4.64, -0.32, 22.952], [2.833, 8.601, 17.892], [9.792, 3.05, 17.979], [2.888, 6.22, 23.329], [1.138, 8.713, 21.564], [1.141, 6.192, 21.373], [2.646, 5.933, 13.765], [1.138, 3.463, 21.561], [6.388, 2.346, 21.854], [8.139, -0.321, 22.953], [2.886, 3.778, 23.381], [8.136, 6.193, 21.374], [2.903, 2.121, 19.755], [4.637, 0.942, 21.37], [8.138, 4.93, 22.953], [1.14, 0.941, 21.368], [9.888, 2.346, 21.854], [10.126, 4.816, 18.959], [6.389, 3.774, 23.383], [9.989, 10.088, 19.475], [4.638, 4.93, 22.955], [8.139, 0.942, 21.37], [6.149, 8.68, 18.039], [1.139, 4.929, 22.952], [9.888, 6.216, 23.327], [1.193, 0.709, 19.261], [4.638, 3.464, 21.566], [2.901, 7.355, 19.692], [9.888, 7.596, 21.858], [9.402, 8.841, 15.951], [4.641, 8.716, 21.563], [9.888, 0.966, 23.323], [2.239, 4.635, 16.596], [2.889, 7.596, 21.857], [4.545, 0.688, 19.275], [1.139, -0.32, 22.95], [6.448, 4.781, 19.439], [4.696, 5.883, 19.264], [1.192, 2.248, 17.859], [6.388, 9.024, 23.388], [8.078, 9.381, 18.157], [9.889, 3.776, 23.381], [4.618, 7.174, 17.747], [6.327, 3.237, 17.932], [4.553, 2.051, 17.772], [1.177, 6.082, 19.318], [6.389, 0.964, 23.321], [8.139, 3.464, 21.564], [6.385, 6.215, 23.329], [9.161, 5.27, 15.735], [4.528, 9.811, 17.71], [2.405, 2.644, 9.872], [2.022, 3.127, 15.124], [3.359, 4.215, 12.755], [8.73, 6.364, 12.605], [7.919, 3.956, 14.382], [9.988, 3.22, 15.954], [8.476, 2.007, 15.049], [6.45, 2.088, 19.633], [2.994, 8.117, 15.969], [2.719, 10.044, 15.098], [8.238, 1.718, 17.583], [6.367, 2.789, 15.875], [3.762, 6.061, 15.791], [6.039, 8.429, 10.889]]}, "notes_on_the_results": {"known_limit": "Where our DFT code holds a lanthanide's 4f shell in the core, it uses pslibrary's PAW files with an added f projector. That projector was set by agreement with VASP, so a repeat in VASP isn't wholly independent. "}, "run_times": ["melt and quench of 2 cells with the learned potential PET-MAD, 64 runs (160 atoms): 2,062 to 4,887 s each on 4 vCPUs (AMD EPYC, Intel Xeon).", "r²SCAN relaxation in our DFT code, 120 runs (160 atoms): 135 to 909 s each on 16 vCPUs (AMD EPYC, Intel Xeon).", "HSE06 single point in our DFT code, 3 runs (160 atoms): 547 to 818 s each on 16 vCPUs (AMD EPYC)."]}